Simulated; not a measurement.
{"film": "amorphous In–Ga–Zn oxide (In:Ga:Zn = 2:3:1)", "defect": "an oxygen vacancy", "method": "Plane-wave PAW DFT in VASP 6.6.1, with the potentials In_d, Ga_d_GW, Zn, O and H, at 450 eV, in a periodic amorphous cell of about 72 metal atoms, made self-consistent at the one k-point (¼, ¼, ¼). Each run begins with a rough one in PBEsol, which in a charged cell gives a BRMIX warning, as it starts from neutral atoms. Every run is a single point at a structure that r²SCAN relaxed in our DFT code, in a cell that a learned potential had quenched. A defect's structure is a minimum from a search about one site. It needn't be the lowest there, nor its charge the stable one. The cell has one defect for about 100 O, and a uniform background cancels any charge. Its O are matched to the perfect film's by the least movement, which also names any vacant site, and a distance from the defect is from the nearest of that site and its H. The O K edge is the absorption of X-rays by one O's 1s electron, in the dipole approximation, as the mean of three polarisations. The cell is made self-consistent, without spin, with a whole 1s electron or half of one taken from that O and from the cell, in the meta-GGA r²SCAN or LAK. With that density held, the empty levels are found at four special k-points. A line's energy is its level, plus the cost in total energy of the whole hole in the same functional, plus one constant for each method, which puts crystalline ZnO's highest peak at 537.6 eV, the median of seven published spectra, which span 1.1 eV. Lines are Gaussians, 1 eV wide at half height, and there are no vibrations or excitations of a second electron. Everything is for 528 to 548 eV. The edge is where the cross-section first reaches 0.25 Mb, the mean energy is weighted by it, and a peak is a maximum that stands out by 3% of the highest. An initial-state shift is the depth of r²SCAN's 1s level with no hole, less the mean in the perfect cell. For that, the levels of the half of the atoms that lie furthest from the defect are aligned with the perfect cell's. The O is the hydroxyl's, or at a vacancy the one within 4 Å whose level the vacancy changes most, up or down. It's compared with the O at the same site of the perfect film. A film's spectrum would be the mean over all its O. The initial-state shifts aren't corrected for the charged defect's periodic images or background. In, Ga and Zn count as bonded to O within 2.65, 2.35 and 2.5 Å, and to H within 2.45, 2.2 and 2.25, and H to O within 1.3.", "film's_making": "The film is modelled by 8 cubic, periodic and stoichiometric cells of 174 atoms, with no surface and no hydrogen of their own. A learned potential cooled each from a melt, at 10 K/ps from 1,900 to 700 K, at no pressure. r²SCAN relaxed the cells to zero pressure, though a cube keeps a shear stress of about 1 GPa, and aged them: it put a vacancy (neutral, and +2) or a proton at each O, or a hydride beside each metal atom, relaxed, undid that and relaxed again, and kept any form that was over 0.04 eV lower with no O–O or metal–metal bond. A wider search can still find lower ones. A sputtered or ALD film isn't made so, and its structure may differ.", "known_errors": "At three sites in r²SCAN with a whole hole, a 3×3×3 mesh in place of the four k-points changed the cross-section by 1% on average, and moved the edge and peaks by at most 0.1 eV, though a faint peak can come or go. No larger cell was tried, and no second code has repeated a spectrum.", "lab_check": "Six measured peaks of crystalline β-Ga₂O₃, In₂O₃ and Mg(OH)₂ were compared with our nearest ones. On the scale that we had fixed beforehand, from the highest peaks of ZnO and MgO, r²SCAN's with a whole hole were 1.0 eV off on average, or 30% of the peaks' spacing, which misses our bar of 15%. That matched different peaks of MgO, so after seeing the spectra we set the scale here on ZnO alone. On it the miss is 0.5 eV (15%) with a whole hole in either functional, which is no fresh test. Half a hole does as well on the oxides, but gives no separate first peak in the hydroxide. The heights weren't checked, and we found no measured spectrum of a film like these or of a defect.", "series": "O K edges: oxygen vacancies in amorphous In–Ga–Zn oxide (In:Ga:Zn = 2:3:1)", "cell": {"name": "cell 2, site 117", "atoms_with_no_defect": "In24 Ga36 Zn12 O102", "side_Å": 12.98, "film's_density_g/cm³": 5.81}, "charge": "+2", "metals_about_the_vacant_site_in_the_perfect_film": "Ga2Zn", "atoms_within_4_Å_of_the_defect_or_described_below,_by_their_numbers_in_this_cell,_xyz_in_Å": "the vacant site: 0.00 0.00 0.00; Zn 68: 1.38 0.89 -0.02; O 151: 0.25 1.25 1.48; O 168: 1.18 0.00 -2.08; Ga 41: -1.12 0.25 2.15; O 92: -1.46 -1.46 1.55; Ga 55: 0.15 -1.50 -2.28; O 108: 2.70 -0.84 0.29; O 136: 0.54 -2.81 -1.10; O 140: 1.60 2.27 -1.42; O 135: -2.95 1.08 -0.94; O 105: 0.91 -0.80 3.06; O 129: -2.57 1.34 1.72; O 114: -1.44 -0.94 -2.95; Zn 62: 2.19 -1.80 1.98; Ga 28: 0.63 1.58 -3.06; Ga 29: -2.91 -0.38 -2.02; O 124: 2.98 1.53 1.42; In 0: 1.73 1.25 3.05; O 102: -1.17 2.04 -3.01; In 18: 2.66 -2.62 -1.06", "about_this_form": ["The perfect film here is a lower form of the cell, to which the search for this defect led."], "O": "atom 168", "is": "the most changed O within 4 Å", "neighbours_(and_how_many_O_each_metal_has)": "Ga at 1.83 Å (4 O), Ga at 1.94 Å (5 O), Zn at 2.25 Å (5 O), In at 2.38 Å (6 O)", "from_the_defect_Å": 2.39, "in_the_perfect_film": "Ga at 1.85 Å (4 O), Ga at 1.88 Å (5 O), In at 2.14 Å (5 O)", "moved_from_there_Å": 0.56, "initial-state_shift_in_r²SCAN_eV": 0.1, "of_which_the_change_from_the_perfect_film_eV": 0.69, "absorption_in_the_perfect_film": {"cross-section_in_Mb_at_every_0.5_eV_from_528_eV": {"r²SCAN, whole hole": "0.00 0.00 0.00 0.00 0.00 0.02 0.05 0.11 0.23 0.41 0.61 0.78 0.87 0.77 0.61 0.56 0.59 0.69 0.72 0.72 0.78 0.87 0.92 0.92 0.86 0.83 0.79 0.65 0.52 0.45 0.43 0.41 0.37 0.31 0.27 0.26 0.29 0.36 0.38 0.34 0.31", "r²SCAN, half a hole": "0.00 0.00 0.00 0.00 0.01 0.04 0.08 0.14 0.26 0.41 0.53 0.69 0.84 0.74 0.60 0.56 0.63 0.74 0.76 0.74 0.82 0.91 1.01 1.09 1.09 1.07 0.98 0.84 0.74 0.69 0.64 0.57 0.47 0.38 0.32 0.33 0.39 0.44 0.41 0.37 0.34", "LAK, whole hole": "0.00 0.00 0.00 0.00 0.00 0.02 0.06 0.12 0.23 0.41 0.59 0.76 0.84 0.72 0.59 0.56 0.59 0.68 0.69 0.68 0.75 0.84 0.87 0.86 0.83 0.81 0.78 0.64 0.52 0.45 0.44 0.41 0.35 0.29 0.25 0.25 0.30 0.36 0.38 0.34 0.31"}, "peaks_in_eV_(and_Mb)": {"r²SCAN, whole hole": "534.0 (0.87), 539.3 (0.92), 546.9 (0.38)", "r²SCAN, half a hole": "534.0 (0.84), 539.6 (1.09), 546.5 (0.44)", "LAK, whole hole": "533.9 (0.84), 539.0 (0.87), 546.8 (0.38)"}, "edge_eV": {"r²SCAN, whole hole": 532.07, "r²SCAN, half a hole": 531.97, "LAK, whole hole": 532.06}, "mean_energy_eV": {"r²SCAN, whole hole": 538.92, "r²SCAN, half a hole": 539.3, "LAK, whole hole": 538.93}}, "absorption_with_the_defect": {"cross-section_in_Mb_at_every_0.5_eV_from_528_eV": {"r²SCAN, whole hole": "0.00 0.00 0.00 0.00 0.00 0.00 0.01 0.05 0.15 0.38 0.67 0.88 1.01 1.12 0.97 0.73 0.68 0.74 0.81 0.85 0.79 0.76 0.77 0.72 0.66 0.60 0.50 0.39 0.35 0.32 0.31 0.36 0.40 0.38 0.34 0.35 0.36 0.36 0.35 0.34 0.32", "r²SCAN, half a hole": "0.00 0.00 0.00 0.00 0.00 0.01 0.04 0.09 0.18 0.35 0.58 0.78 0.95 1.03 0.94 0.83 0.79 0.82 0.93 0.98 0.98 1.00 1.00 0.98 0.95 0.83 0.63 0.51 0.42 0.38 0.41 0.48 0.49 0.44 0.42 0.42 0.42 0.43 0.41 0.38 0.36", "LAK, whole hole": "0.00 0.00 0.00 0.00 0.00 0.00 0.01 0.06 0.19 0.44 0.72 0.89 0.97 1.03 0.89 0.70 0.67 0.71 0.77 0.81 0.76 0.75 0.75 0.69 0.63 0.57 0.47 0.37 0.34 0.31 0.31 0.36 0.39 0.38 0.34 0.34 0.35 0.36 0.35 0.33 0.31"}, "peaks_in_eV_(and_Mb)": {"r²SCAN, whole hole": "534.5 (1.12), 537.4 (0.85), 544.1 (0.40)", "r²SCAN, half a hole": "534.5 (1.03), 538.7 (1.00), 543.8 (0.49)", "LAK, whole hole": "534.4 (1.03), 537.4 (0.81), 544.1 (0.40)"}, "edge_eV": {"r²SCAN, whole hole": 532.25, "r²SCAN, half a hole": 532.23, "LAK, whole hole": 532.15}, "mean_energy_eV": {"r²SCAN, whole hole": 538.6, "r²SCAN, half a hole": 538.93, "LAK, whole hole": 538.57}}, "change_from_the_perfect_film_eV": {"edge": {"r²SCAN, whole hole": 0.17, "r²SCAN, half a hole": 0.26, "LAK, whole hole": 0.08}, "mean energy": {"r²SCAN, whole hole": -0.32, "r²SCAN, half a hole": -0.38, "LAK, whole hole": -0.36}}, "run_times": ["r²SCAN ground state, with core levels and field gradients, in VASP, 2 runs (173 to 174 atoms): 603 to 848 s each on 16 vCPUs (AMD EPYC, Intel Xeon).", "r²SCAN single point with a core hole, and its absorption at that density, in VASP, 2 runs (173 to 174 atoms): 1,734 to 3,060 s each on 16 vCPUs (AMD EPYC).", "r²SCAN single point with half a core hole, and its absorption at that density, in VASP, 2 runs (173 to 174 atoms): 1,464 to 2,299 s each on 16 vCPUs (AMD EPYC).", "LAK single point with a core hole, and its absorption at that density, in VASP, 2 runs (173 to 174 atoms): 2,409 to 2,501 s each on 16 vCPUs (AMD EPYC).", "LAK ground state, with core levels and field gradients, in VASP, 2 runs (173 to 174 atoms): 557 to 833 s each on 16 vCPUs (AMD EPYC)."]}